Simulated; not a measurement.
{"formula": "Y2Pd4ZnGe3", "space_group": "P-4m2", "property": "plasma frequency and Fermi velocity", "method": {"name": "r²SCAN", "program": "The DFT code and BoltzTraP2 26.3.1", "known_error": "In our tests on 28 metals, its plasma frequencies missed the measured ones by 13% in the median and were mostly too high, most of all in the magnets Fe and FeSn, at 1.7 and 2.6 times the measured."}, "notes": ["BoltzTraP2 interpolated the bands from 720 irreducible k-points. The sums over the Fermi surface are at 300 K, without spin–orbit coupling. The plasma frequency is Drude's, unscreened. All electrons are taken to have one mean free path λ, which isn't calculated. Correlations that make electrons heavier are left out."], "values": {"plasma_frequency_eV": 4.44, "rms_fermi_velocity_1e5_m_per_s": 5.51, "resistivity_times_mean_free_path_1e-16_ohm_m2": 14.2, "lowest_plasma_frequency_eV": 3.37, "highest_plasma_frequency_eV": 4.89, "resistivity_times_mean_free_path_along_best_axis_1e-16_ohm_m2": 11.5, "resistivity_times_mean_free_path_along_worst_axis_1e-16_ohm_m2": 26.1}, "structure": {"cell": {"a": 4.195, "c": 10.315}, "sites": [["Y", "2g", 0, 0.5, 0.2506], ["Pd", "1a", 0, 0, 0], ["Pd", "1b", 0.5, 0.5, 0], ["Pd", "2g", 0, 0.5, 0.6328], ["Zn", "1c", 0.5, 0.5, 0.5], ["Ge", "1d", 0, 0, 0.5], ["Ge", "2g", 0, 0.5, 0.8656]], "relaxed_in": "r²SCAN", "starting_structure": "a calculated one from the Alexandria database"}, "ground_state": {"method": "r²SCAN", "program": "dft", "energy_above_hull_meV_per_atom": 50, "magnetic_order": "none"}, "notes_on_the_results": {"notes": ["The plasma frequency is 4.89 eV in the ab plane and 3.37 along c, with a root mean square of 4.44. On their own k-mesh, these sums have 0.45 states per eV and atom at the Fermi level.", "The resistivity times λ is 11.5 × 10⁻¹⁶ Ω m² in the ab plane and 26.1 along c, with a harmonic mean of 14.2."]}, "run_times": {"this_property": ["r²SCAN single point with band energies (10 atoms, 256 k-points, bands at 50 k-points): 24 s on 4 vCPUs (AMD EPYC).", "r²SCAN single point with band energies, 6 runs (10 atoms, 256 k-points): from 12 s (bands at 126 k-points) to 34 s (bands at 720 k-points) on 16 vCPUs (AMD EPYC), summing to 2.4 min.", "BoltzTraP2, band interpolation and Boltzmann transport, 4 runs (10 atoms, 8 bands): from 5 s (50 irreducible k-points) to 9 s (720 irreducible k-points) on 4 vCPUs (AMD EPYC), summing to 27 s.", "Together these used 42 vCPU-minutes."]}}